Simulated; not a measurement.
{"formula": "Rb2Sc2ZrS6", "space_group": "C2/m", "property": "electric field gradients and quadrupole couplings", "method": {"name": "r²SCAN+rVV10", "program": "dft", "known_error": "In our tests on 74 crystals, 83 quadrupole couplings of various elements lay typically 10% from the measured ones, and within 25% four times in five, though small ones can be far off."}, "notes": ["The gradients are for atoms at rest. Vzz is the tensor's principal value of largest size. A coupling is the size of eQVzz/h, for the isotope's tabulated quadrupole moment Q (Stone, IAEA, INDC(NDS)-0833, 2021). A site's number counts its element's sites in the structure's order.", "The remaining notes are on the crystal's structure and ground state.", "The gap in r²SCAN+rVV10 is typically 20 to 30% too narrow, by our tests."], "structure": {"cell": {"a": 6.486, "b": 11.241, "c": 8.054, "beta": 105.72}, "sites": [["Rb", "4g", 0, 0.1673, 0], ["Sc", "4h", 0, 0.3332, 0.5], ["Zr", "2c", 0, 0, 0.5], ["S", "4i", 0.2706, 0, 0.3171], ["S", "8j", 0.2277, 0.1651, 0.6831]], "relaxed_in": "r²SCAN+rVV10", "starting_structure": "a calculated one from the Alexandria database"}, "values": {"sites": {"Rb": {"Vzz_1e21_V_per_m2": -7.26, "asymmetry": 0.02, "isotope": "87Rb", "quadrupole_coupling_size_MHz": 23.4, "highest_NQR_line_MHz": 11.7}, "Sc": {"Vzz_1e21_V_per_m2": 0.121, "asymmetry": 0.58, "Vzz_axis": "at 56° to its shortest bond (to S)", "isotope": "45Sc", "quadrupole_coupling_size_MHz": 0.644, "highest_NQR_line_MHz": 0.133}, "Zr": {"Vzz_1e21_V_per_m2": 0.73, "asymmetry": 0.51, "isotope": "91Zr", "quadrupole_coupling_size_MHz": 3.1, "highest_NQR_line_MHz": 0.889}, "S1": {"Vzz_1e21_V_per_m2": -0.31, "asymmetry": 0.21, "isotope": "33S", "quadrupole_coupling_size_MHz": 0.52, "highest_NQR_line_MHz": 0.262}, "S2": {"Vzz_1e21_V_per_m2": -0.29, "asymmetry": 0.27, "isotope": "33S", "quadrupole_coupling_size_MHz": 0.489, "highest_NQR_line_MHz": 0.248}}}, "ground_state": {"method": "r²SCAN+rVV10", "program": "dft", "energy_above_hull_meV_per_atom": 0, "magnetic_order": "none"}, "run_times": {"this_property": ["r²SCAN+rVV10 single point with electric field gradients (11 atoms, 180 k-points): 9 s on 16 vCPUs (Intel Xeon)."]}}